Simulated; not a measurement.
{"formula": "Sc4AuC3", "space_group": "P6_3/mmc", "property": "relaxed structure and formation energy", "method": {"name": "r²SCAN", "program": "dft", "known_error": "On alloys and other crystals with few anions or none in our tests, it missed measured formation enthalpies by 0.05 eV per atom and volumes by 1.5% on average. Its competing phases and elements may have used any of our builds. Put on one zero, their energies agreed within 0.13 meV per atom in nine of ten, but about one magnetic run in fifty ended in another state."}, "notes": ["A learned potential took the relaxation's first steps, and DFT finished it. No distortion of lower symmetry was looked for, except any that an order of spins or orbitals brings, so the crystal may be unstable against one.", "The values with spin–orbit coupling rest on a further run, with no atom moved. All the others leave it out.", "The hull is built from a list of measured and predicted phases of these elements, in the same method. Most of those were relaxed by a learned potential and then loosely by DFT, which in a few left the potential's cell as it was.", "In our tests the cohesive energies of 22 transition metals missed by 0.4 eV per atom on average, and a compound carries its elements' errors in proportion.", "The states at the Fermi level are averaged over about 0.1 eV.", "A label such as Sc1 counts that element's sites, in the structure's order.", "The formation energy is relative to hcp Sc (ferromagnetic in r²SCAN, unlike the real metal; the moments lower that metal by about 40 meV per Sc atom), fcc Au and graphite.", "Our list of phases has no other structure of this formula, so none was compared."], "structure": {"cell": {"a": 3.342, "c": 24.596}, "sites": [["Sc", "4e", 0, 0, 0.158], ["Sc", "4f", "1/3", "2/3", 0.0554], ["Au", "2c", "1/3", "2/3", 0.25], ["C", "2a", 0, 0, 0], ["C", "4f", "1/3", "2/3", 0.615]], "relaxed_in": "r²SCAN", "before_relaxation": {"source": "a calculated one from the Open Quantum Materials Database", "space_group": "P6_3/mmc", "cell": {"a": 3.338, "c": 24.784}, "sites": [["Sc", "4e", 0, 0, 0.1575], ["Sc", "4f", "1/3", "2/3", 0.0551], ["Au", "2c", "1/3", "2/3", 0.25], ["C", "2a", 0, 0, 0], ["C", "4f", "1/3", "2/3", 0.6142]]}}, "values": {"formation_energy_eV_per_atom": -0.569, "energy_above_hull_meV_per_atom": 99, "cohesive_energy_eV_per_atom": 5.87, "band_gap_eV": 0.0, "states_at_fermi_level_per_eV_per_atom": 0.31, "unenhanced_sommerfeld_coefficient_mJ_per_K2_per_mol_of_atoms": 0.73, "density_g_per_cm3": 5.76, "volume_Å3_per_atom": 14.87, "magnetic_order": "none", "formation_energy_with_spin_orbit_eV_per_atom": -0.562, "band_gap_with_spin_orbit_eV": 0.0, "states_at_fermi_level_with_spin_orbit_per_eV_per_atom": 0.32, "dimensions_of_bonding": 3, "is_polar": false, "nearest_neighbours_Å": {"Sc–C": 2.2, "Sc–Au": 2.97}, "neighbours": {"Sc1": "3 C at 2.20 Å, 3 Au at 2.97 Å and 9 Sc (3 at 3.18 and 6 at 3.34 Å)", "Sc2": "6 C (3 at 2.36 and 3 at 2.42 Å) and 12 Sc (3 at 3.18 and 9 at 3.34 Å) [ScC₆ octahedron]", "Au": "6 Sc at 2.97 Å and 6 Au at 3.34 Å", "C1": "6 Sc at 2.36 Å", "C2": "6 Sc (3 at 2.20 and 3 at 2.42 Å)"}, "lowest_mixture_of_other_formulas": [{"formula": "Sc4C3", "space_group": "I-43d", "share_of_atoms": 0.607, "formation_energy_eV_per_atom": -0.641, "structure_is_from": "the Materials Project"}, {"formula": "Sc15C19", "space_group": "P4/mnc", "share_of_atoms": 0.206, "formation_energy_eV_per_atom": -0.563, "structure_is_from": "the Materials Project"}, {"formula": "ScAu2", "space_group": "I4/mmm", "share_of_atoms": 0.188, "formation_energy_eV_per_atom": -0.874, "structure_is_from": "the Materials Project"}], "energy_above_that_mixture_meV_per_atom": 99}, "notes_on_the_results": {"notes": ["Through its 3 C, Sc1 shares edges with 3 Sc, and corners with 9 Sc (Sc–C–Sc 99 to 172°). Through its 6 C, Sc2 shares edges with 12 Sc, and corners with 6 Sc (Sc–C–Sc 172 to 180°). That count leaves out Au.", "No lower state came from starting with parallel or opposed spins."]}, "run_times": {"relaxation_and_ground_state": ["The learned potential PET-MAD, first guess at the structure, which DFT may not use (16 atoms): 24 s on 4 vCPUs (AMD EPYC).", "r²SCAN single point, 7 runs (16 atoms): from 16 s (49 k-points, spin-polarised) to 42 s (450 k-points) on 4 vCPUs (Intel Xeon), summing to 3.4 min.", "r²SCAN single point, 3 runs (spin-polarised, light settings): from 6 s (16 atoms, 242 k-points) to 30 s (32 atoms, 108 k-points) on 16 vCPUs (AMD EPYC), summing to 57 s.", "r²SCAN relaxation (16 atoms, 242 k-points, 6 steps): 6 s on 16 vCPUs (AMD EPYC).", "r²SCAN single point with band energies (16 atoms, 288 k-points, bands at 106 k-points): 10 s on 16 vCPUs (AMD EPYC).", "r²SCAN single point with density of states (16 atoms, 162 k-points, 1,296-point k-mesh for the density of states): 8 s on 16 vCPUs (AMD EPYC).", "r²SCAN+SOC single point with density of states (16 atoms, 162 k-points, 1,296-point k-mesh for the density of states): 22 s on 16 vCPUs (AMD EPYC).", "Together these used 43 vCPU-minutes."]}}